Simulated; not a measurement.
{"formula": "Ti4ZnSi7", "space_group": "I-4m2", "property": "orbital make-up of the electronic states", "method": {"name": "r²SCAN, with Löwdin's projections of the states", "program": "our DFT code", "known_error": "In our tests on 61 crystals, our DFT code and VASP agreed within 0.05 eV on a centre and 1 point on a share nine times in ten, but another choice of orbitals often changes a share by 10 to 60% of itself, and typically moves a centre by 0.1 eV, or by 0.3 for an early metal's d and 0.7 for a metal's p."}, "notes": ["Our DFT code projects the states on free atoms' orbitals, made orthogonal by Löwdin's method, and our own script averages over energy, so counts and shares are approximate.", "A shell's centre is the mean energy of the middle 80% of its filled states, over all its element's atoms, and its marks are the means around their 10% and 90% points. Its count includes its share of the bonds, so a formally empty shell has one too.", "In our tests against measurement (in arXiv:1505.05245 and arXiv:2007.11150), r²SCAN put the d states of Zn and Cd 1.6 to 3.2 eV too high.", "Energies are from the Fermi level, and states are counted down to −17 eV. A shell may have gaps between its marks, so its centre is a mean and needn't be a level. Weight in a distant band can pull a mark far out, and the centre too.", "Densities of states are of both spins, and are converged to about 5%, except beside narrow peaks and in dips. Those at the Fermi level are averaged over about 0.1 eV, so beside a steep edge they take in its tail.", "The rest of the states lies in shells that aren't named, such as most elements' outer s, or in no orbital, as between the atoms. Most metals' empty p shells aren't projected on, so their neighbours' counts and shares take in part of that weight."], "structure": {"cell": {"a": 3.555, "c": 27.226}, "sites": [["Ti", "4e", 0, 0, 0.1772], ["Ti", "4f", 0, 0.5, 0.0769], ["Zn", "2a", 0, 0, 0], ["Si", "2b", 0, 0, 0.5], ["Si", "2c", 0, 0.5, 0.25], ["Si", "2d", 0, 0.5, 0.75], ["Si", "4e", 0, 0, 0.3481], ["Si", "4f", 0, 0.5, 0.5917]], "relaxed_in": "r²SCAN", "starting_structure": "a calculated one, made by putting other elements into a structure from the Materials Project or the Crystallography Open Database and relaxing it with the learned potential PET-OMat"}, "values": {"filled_shells": {"Ti 3d": {"electrons_per_atom": 3.2, "centre_eV": -2.07, "lower_mark_eV": -6.0, "upper_mark_eV": -0.4}, "Zn 3d": {"electrons_per_atom": 9.9, "centre_eV": -7.45, "lower_mark_eV": -7.8, "upper_mark_eV": -6.8}, "Si 3p": {"electrons_per_atom": 2.9, "centre_eV": -3.98, "lower_mark_eV": -8.8, "upper_mark_eV": -1.3}}, "states_at_the_fermi_level_per_eV_per_atom": 0.37, "mean_states_per_eV_per_atom_in_ranges_from_the_fermi_level": {"−1.5 to 0 eV": 0.48, "−0.3 to 0 eV": 0.43, "0 to 0.3 eV": 0.33, "0 to 1.5 eV": 0.34}, "shares_at_the_fermi_level_percent": {"Ti 3d": 74, "Si 3p": 17, "Zn 3d": 1, "the rest": 8}, "states_at_the_fermi_level_per_eV_per_atom_of_its_element": {"Ti 3d": 0.83, "Zn 3d": 0.025, "Si 3p": 0.11}}, "ground_state": {"method": "r²SCAN", "program": "our DFT code", "energy_above_hull_meV_per_atom": 33, "magnetic_order": "none"}, "notes_on_the_results": {"notes": ["Within 1.5 eV of the Fermi level the density of states, per eV and atom and averaged over about 0.1 eV, is highest (0.62) at the upper end of that range. Within 1.5 eV of the Fermi level it is lowest (0.14) at +0.80 eV."]}, "run_times": {"this_property": ["Our DFT code, r²SCAN single point with density of states (12 atoms, 10×10×10 k-mesh, 19×19×19 k-mesh for the density of states): 67 s on 16 vCPUs (AMD EPYC)."]}}